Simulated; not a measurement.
{"formula": "Li3IBr2", "space_group": "Cc", "property": "band gap", "method": {"name": "HSE06, without phonons or spin–orbit coupling, but for the values that name the coupling", "program": "dft"}, "notes": ["The change that spin–orbit coupling makes to the gap is from HSE06 made self-consistent with it."], "structure": {"cell": {"a": 7.338, "b": 12.695, "c": 7.328, "beta": 109.45}, "sites": [["Li", "4a", 0, 0.0827, 0], ["Li", "4a", 0.031, 0.2367, 0.502], ["Li", "4a", 0.0356, 0.405, 0.0261], ["I", "4a", 0.3963, 0.0871, 0.1322], ["Br", "4a", 0.3962, 0.2541, 0.6353], ["Br", "4a", 0.3974, 0.418, 0.1345]], "relaxed_in": "r²SCAN+rVV10", "starting_structure": "a calculated one from the Alexandria database"}, "values": {"band_gap_eV": 5.55, "gap_type": "direct", "valence_top_at": "Γ", "conduction_bottom_at": "Γ", "least_direct_gap_eV": 5.55, "band_gap_with_spin_orbit_eV": 5.31, "least_direct_gap_with_spin_orbit_eV": 5.31}, "ground_state": {"method": "r²SCAN+rVV10", "program": "dft", "energy_above_hull_meV_per_atom": 17, "band_gap_eV": 5.03, "band_gap_with_spin_orbit_eV": 4.81, "magnetic_order": "none"}, "notes_on_the_results": {"on_the_method": {"known_error": "In our tests on ten ionic halides to which it gave 4 to 6 eV, HSE06 was 1.1 to 2.6 eV narrower than the measured band gap."}}, "run_times": {"this_property": ["HSE06 single point with band energies (12 atoms, 3×3×3 k-mesh, bands at 6 k-points): 38 s on 16 vCPUs (Intel Xeon).", "HSE06 single point (12 atoms, 18 k-points): 13 s on 16 vCPUs (Intel Xeon).", "HSE06+SOC single point (12 atoms, 18 k-points): 96 s on 16 vCPUs (Intel Xeon).", "Together these used 39 vCPU-minutes."]}}